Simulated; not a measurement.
{"formula": "AgZnPdF6", "space_group": "C2/c", "property": "electric field gradients and quadrupole couplings", "method": {"name": "r²SCAN", "program": "dft", "known_error": "In our tests on 74 crystals, none a known magnet or with a U, 83 quadrupole couplings lay typically 10% from the measured ones, but small ones can be far off, and in four salts with nearly degenerate d orbitals Fe's Mössbauer splittings were mostly 1.6 to 3 times too large."}, "notes": ["The gradients are for atoms at rest. Vzz is the tensor's principal value of largest size. A coupling is the size of eQVzz/h, for the isotope's tabulated quadrupole moment Q (Stone, IAEA, INDC(NDS)-0833, 2021). A site's number counts its element's sites in the structure's order.", "The gradients are those of the magnetic state, whose order, uneven filling of the orbitals or slight distortion can give a site a gradient or an asymmetry that the structure's symmetry forbids. Where it makes a site's atoms differ, the largest is given. An NQR line leaves out the hyperfine field of that order, which would split it.", "The remaining notes are on the crystal's structure and ground state.", "r²SCAN can choose the wrong magnetic order, or give one to a crystal that really has none."], "caution": "The crystal's structure or ground state is in some doubt; see the notes after the results.", "structure": {"cell": {"a": 5.498, "b": 9.176, "c": 10.044, "beta": 90.02}, "sites": [["Ag", "4a", 0, 0, 0], ["Zn", "4e", 0, 0.3248, 0.25], ["Pd", "4e", 0, 0.6627, 0.25], ["F", "8f", 0.1415, 0.4999, 0.6459], ["F", "8f", 0.1628, 0.1802, 0.1351], ["F", "8f", 0.1712, 0.1839, 0.646]], "relaxed_in": "r²SCAN", "starting_structure": "a calculated one from the Alexandria database"}, "values": {"sites": {"Ag": {"Vzz_1e21_V_per_m2": -4.51, "asymmetry": 0.59}, "Zn": {"Vzz_1e21_V_per_m2": 3.06, "asymmetry": 0.05, "Vzz_axis": "at 80° to its shortest bond (to F)", "isotope": "67Zn", "quadrupole_coupling_size_MHz": 9.03, "highest_NQR_line_MHz": 2.71}, "Pd": {"Vzz_1e21_V_per_m2": null}, "F1": {"Vzz_1e21_V_per_m2": 14.2, "asymmetry": 0.71}, "F2": {"Vzz_1e21_V_per_m2": -9.31, "asymmetry": 0.26}, "F3": {"Vzz_1e21_V_per_m2": 14.5, "asymmetry": 0.67}}}, "ground_state": {"method": "r²SCAN", "program": "dft", "energy_above_hull_meV_per_atom": 53, "magnetic_order": "antiferromagnetic", "kind_of_order_is_decided_in_this_method": false}, "notes_on_the_results": {"notes": ["In 10²¹ V/m², Vzz comes out as −14.9 (asymmetry 0.03) at Pd. That isn't given as a value, since it's what is left of large parts that cancel, on which our codes have disagreed.", "The remaining notes are on the crystal's structure and ground state.", "The crystal's relaxation began in space group P-31c with 18 atoms in the primitive cell, and didn't keep that symmetry.", "The magnetic order is undecided, since the states that were compared may fill their orbitals differently.", "Against the structure on which the magnetic orders were first compared, the lowest one's relaxation strains the crystal by up to 2.4% and shifts atoms by up to 0.12 Å.", "Without a U, the gap in r²SCAN of a compound with moments on an open d shell can be several times too narrow."]}, "run_times": {"this_property": ["r²SCAN single point with electric field gradients (36 atoms, 250 k-points, spin-polarised): 3.4 min on 16 vCPUs (AMD EPYC)."]}}